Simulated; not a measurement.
{"formula": "PrErS3", "space_group": "P2_1/m", "property": "refractive index and optical absorption", "method": {"name": "r²SCAN by independent particles, moved to HSE06's gap, without excitons, local fields, phonons or spin–orbit coupling", "program": "our DFT code", "known_error": "We have no test with 4f electrons held in the core, and in our tests on 54 other crystals with direct gaps over 1.2 eV, it missed the refractive index measured below the gap by 3% on average."}, "notes": ["The 4f electrons of Pr and Er are held in the core, so every transition from or to them is missing, and the real crystal can absorb light below these onsets.", "The onsets share the error of HSE06's gap. In our tests on six semiconductors with 4f electrons in the core, HSE06's gap was narrower than the measured one, mostly an edge of absorption, by 0.35 eV on average and by up to 0.6.", "The remaining notes are on the crystal's structure and ground state.", "Pr and Er are calculated as trivalent, with their 4f electrons held in the core, so those moments and levels are left out. Their PAW files are pslibrary's, regenerated with an added f projector that was set by agreement with VASP."], "caution": "Some of these results are doubtful; see the notes after them.", "structure": {"cell": {"a": 11.05, "b": 3.969, "c": 21.555, "beta": 101.4}, "sites": [["Pr", "2e", 0.0894, 0.25, 0.3636], ["Pr", "2e", 0.2014, 0.25, 0.037], ["Pr", "2e", 0.3075, 0.25, 0.2334], ["Pr", "2e", 0.6958, 0.25, 0.2662], ["Er", "2e", 0.0305, 0.25, 0.8511], ["Er", "2e", 0.1804, 0.25, 0.5458], ["Er", "2e", 0.4466, 0.25, 0.9165], ["Er", "2e", 0.5225, 0.25, 0.5874], ["S", "2e", 0.0362, 0.25, 0.229], ["S", "2e", 0.1262, 0.25, 0.6628], ["S", "2e", 0.2545, 0.25, 0.8237], ["S", "2e", 0.3641, 0.25, 0.4645], ["S", "2e", 0.454, 0.25, 0.1345], ["S", "2e", 0.495, 0.25, 0.7194], ["S", "2e", 0.6431, 0.25, 0.014], ["S", "2e", 0.6576, 0.25, 0.4016], ["S", "2e", 0.7481, 0.25, 0.6729], ["S", "2e", 0.796, 0.25, 0.8649], ["S", "2e", 0.915, 0.25, 0.5365], ["S", "2e", 0.9418, 0.25, 0.0558]], "relaxed_in": "r²SCAN", "starting_structure": "a calculated one from the Materials Project"}, "values": {"refractive_index_at_long_wavelengths": 2.57, "electronic_permittivity": 6.63, "refractive_index_at_589_nm": 2.78, "refractive_index_at_589_nm_by_polarisation": {"at 24° from c": 2.76, "along b": 2.78, "at 13° from a": 2.79}, "birefringence_at_long_wavelengths": 0.02, "birefringence_at_589_nm": 0.034, "abbe_number": null, "onset_of_direct_absorption_at_1_per_μm_eV": 2.27, "onset_above_band_gap_eV": 0.87, "onset_of_direct_absorption_at_10_per_μm_eV": 3.42, "direct_absorption_at_589_nm_per_μm": 0.54, "efficiency_of_an_ideal_solar_cell_0.5_μm_thick_by_direct_absorption_percent": 11.9}, "ground_state": {"method": "r²SCAN", "program": "our DFT code", "energy_above_hull_meV_per_atom": 0, "magnetic_order_without_4f_moments": "none"}, "notes_on_the_results": {"notes": ["Every transition is moved up by 0.45 eV, which makes the least direct gap 1.40 eV, as in HSE06. That is also its band gap.", "The transition across r²SCAN's least direct gap, at Γ, is forbidden or nearly so: its Kane energy 2|p|²/m is under 0.01 eV. The first transition at that point whose mean Kane energy is 1 eV or more lies 1.96 eV higher.", "Direct absorption that is under 1 per μm, but can still matter in a thick piece, begins at the least direct gap of 1.40 eV.", "Some polarisation reaches 1 per μm at 2.19 eV, and at 2.38 eV all of them do, a spread of 0.20 eV. The first polarisation lies at 7° from a and the last along b, 90° apart.", "Up to 8 eV, the mean ε₂, smoothed by 0.1 eV, has a peak of 11 at 6.3 eV.", "Light of 589 nm lies above the direct gap, so the index there is the real part of a complex one, which we haven't tested and which can change fast with the wavelength. The mean index rises by 0.1463 from 656 to 486 nm, for an Abbe number of 12.1, which doesn't count, since the crystal absorbs at or near those wavelengths.", "Sunlight (AM1.5G) offers 33.0 mA/cm² above the band gap of 1.40 eV, of which a film 500 nm thick on a mirror, with no reflection at its front, absorbs 12.0. With only the radiative loss of a perfect absorber with that gap, a film's efficiency would be 11.9%.", "The remaining notes are on the crystal's structure and ground state.", "At its size, the gap in r²SCAN is typically 20 to 40% too narrow, by our tests, and can be under half the real one."]}, "run_times": {"this_property": ["Our DFT code, HSE06 single point with band energies (40 atoms, 6 k-points, bands at 3 k-points): 5.4 min on 32 vCPUs (AMD EPYC).", "Our DFT code, r²SCAN single point with independent-particle optics (40 atoms, 42 k-points, 411 bands, k·p interpolation between the k-points): 2.4 min on 16 vCPUs (AMD EPYC).", "Our DFT code, r²SCAN single point with independent-particle optics (40 atoms, 42 k-points, 1 k-point for the optics, 138 empty bands): 59 s on 16 vCPUs (AMD EPYC).", "Together these used 3.8 vCPU-hours."]}}